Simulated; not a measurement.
{"formula": "Bi8Te3", "space_group": "R-3m", "property": "orbital make-up of the electronic states", "method": {"name": "r²SCAN+rVV10, with Löwdin's projections of the states", "program": "our DFT code", "known_error": "In our tests on 61 crystals, our DFT code and VASP agreed within 0.05 eV on a centre and 1 point on a share nine times in ten, but another choice of orbitals often changes a share by 10 to 60% of itself, and typically moves a centre by 0.1 eV, or by 0.3 for an early metal's d and 0.7 for a metal's p."}, "notes": ["Our DFT code projects the states on free atoms' orbitals, made orthogonal by Löwdin's method, and our own script averages over energy, so counts and shares are approximate.", "A shell's centre is the mean energy of the middle 80% of its filled states, over all its element's atoms, and its marks are the means around their 10% and 90% points. Its count includes its share of the bonds, so a formally empty shell has one too.", "Energies are from the Fermi level, and states are counted down to −17 eV. A shell may have gaps between its marks, so its centre is a mean and needn't be a level. Weight in a distant band can pull a mark far out, and the centre too.", "Densities of states are of both spins, and are converged to about 5%, except beside narrow peaks and in dips. Those at the Fermi level are averaged over about 0.1 eV, so beside a steep edge they take in its tail.", "The rest of the states lies in shells that aren't named, such as most elements' outer s, or in no orbital, as between the atoms.", "These states are calculated without spin–orbit coupling, which would split Bi 6p and Te 5p."], "caution": "The crystal's structure or ground state is in some doubt; see the notes after the results.", "structure": {"cell": {"a": 4.474, "c": 66.72}, "sites": [["Bi", "6c", 0, 0, 0.0928], ["Bi", "6c", 0, 0, 0.1789], ["Bi", "6c", 0, 0, 0.363], ["Bi", "6c", 0, 0, 0.4506], ["Te", "3a", 0, 0, 0], ["Te", "6c", 0, 0, 0.2784]], "relaxed_in": "r²SCAN+rVV10", "starting_structure": "a calculated one, made by putting other elements into a structure from the Materials Project or the Crystallography Open Database and relaxing it with the learned potential PET-OMat"}, "values": {"filled_shells": {"Bi 6s": {"electrons_per_atom": 1.9, "centre_eV": -11.03, "lower_mark_eV": -13.0, "upper_mark_eV": -6.4}, "Bi 6p": {"electrons_per_atom": 3.0, "centre_eV": -2.93, "lower_mark_eV": null, "upper_mark_eV": -1.0}, "Te 5s": {"electrons_per_atom": 1.9, "centre_eV": -11.62, "lower_mark_eV": -13.3, "upper_mark_eV": -8.2}, "Te 5p": {"electrons_per_atom": 4.3, "centre_eV": -3.19, "lower_mark_eV": -5.8, "upper_mark_eV": -1.5}}, "states_at_the_fermi_level_per_eV_per_atom": 0.055, "mean_states_per_eV_per_atom_in_ranges_from_the_fermi_level": {"−1.5 to 0 eV": 0.4, "−0.3 to 0 eV": 0.089, "0 to 0.3 eV": 0.12, "0 to 1.5 eV": 0.52}, "shares_at_the_fermi_level_percent": {"Bi 6p": 75, "Te 5p": 11, "Bi 6s": 6, "Te 5s": 5, "the rest": 3}, "states_at_the_fermi_level_per_eV_per_atom_of_its_element": {"Bi 6s": 0.005, "Bi 6p": 0.057, "Te 5s": 0.011, "Te 5p": 0.022}}, "ground_state": {"method": "r²SCAN+rVV10", "program": "our DFT code", "energy_above_hull_meV_per_atom": 6, "magnetic_order": "none"}, "notes_on_the_results": {"notes": ["Part of Bi 6p lies far down, among the s bands, which pull its lower mark down to −7.7 eV, so that isn't given as a value.", "Within 1.5 eV of the Fermi level the density of states, per eV and atom and averaged over about 0.1 eV, is highest (0.92) at +0.80 eV. Within 1.5 eV of the Fermi level it is lowest (0.033) at −0.05 eV.", "The remaining notes are on the crystal's structure and ground state.", "The ground state's bands, in r²SCAN+rVV10, touch or overlap only slightly, and that functional can close a real gap."]}, "run_times": {"this_property": ["Our DFT code, r²SCAN+rVV10 single point with density of states (11 atoms, 8×8×8 k-mesh, 17×17×17 k-mesh for the density of states): 75 s on 16 vCPUs (AMD EPYC)."]}}